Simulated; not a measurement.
{"formula": "Mg8Pd2Bi", "space_group": "C2/m", "property": "Bader charges", "method": {"name": "r²SCAN, with Bader's analysis of the density", "program": "our DFT code", "known_error": "In our tests on over 100 crystals, our DFT code's and VASP's mean charges of an element differed by 0.01 e in the median, and by about 0.3 e at most, in perchlorates, where our DFT code's match a calculation with all the electrons."}, "notes": ["Sites are numbered by element in the order of the structure's list, and are given only where an element's atoms differ by 0.05 e or more.", "A Bader charge is not an oxidation state: in a salt it's usually smaller, and in an alloy it also counts how the atoms share the space.", "Our own script averages the atoms' charges, and gives any maximum of the density on a bond between two like atoms of a non-metal or metalloid to those atoms.", "Electrons between the atoms, as in an electride, count as an atom's unless the density has a maximum there.", "The values leave out spin–orbit coupling."], "values": {"mean_charges_e": {"Mg": 1.38, "Pd": -4.27, "Bi": -2.47}, "charges_of_unlike_sites_e": {"Mg1": 1.28, "Mg2": 1.45, "Mg3": 1.41, "Mg4": 1.37}, "mean_basin_volumes_Å3": {"Mg": 8.7, "Pd": 53.6, "Bi": 54.0}}, "structure": {"cell": {"a": 16.217, "b": 4.384, "c": 6.993, "beta": 111.84}, "sites": [["Mg", "4i", 0.1027, 0, 0.478], ["Mg", "4i", 0.1815, 0, 0.9461], ["Mg", "4i", 0.3011, 0, 0.693], ["Mg", "4i", 0.4676, 0, 0.2624], ["Pd", "4i", 0.3157, 0, 0.3194], ["Bi", "2a", 0, 0, 0]], "relaxed_in": "r²SCAN", "starting_structure": "a calculated one from the Alexandria database"}, "ground_state": {"method": "r²SCAN", "program": "our DFT code", "energy_above_hull_meV_per_atom": 42, "magnetic_order": "none"}, "notes_on_the_results": {"notes": ["The remaining notes are on the crystal's structure and ground state.", "The crystal's relaxation began in space group Cm with 11 atoms in the primitive cell, and ended within 0.03 Å of the higher symmetry of space group C2/m."]}, "run_times": {"this_property": ["Our DFT code, r²SCAN single point with Bader charges (11 atoms, 432 k-points): 20 s on 16 vCPUs (AMD EPYC)."]}}